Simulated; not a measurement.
{"formula": "SrGeAs2", "space_group": "I-42d", "property": "electric field gradients and quadrupole couplings", "method": {"name": "r²SCAN+rVV10", "program": "dft", "known_error": "In our tests on 74 crystals, 83 quadrupole couplings of various elements lay typically 10% from the measured ones, and within 25% four times in five, though small ones can be far off."}, "notes": ["The gradients are for atoms at rest. Vzz is the tensor's principal value of largest size. A coupling is the size of eQVzz/h, for the isotope's tabulated quadrupole moment Q (Stone, IAEA, INDC(NDS)-0833, 2021)."], "caution": "Some of these results are doubtful; see the notes after them.", "structure": {"cell": {"a": 7.201, "c": 8.122}, "sites": [["Sr", "4a", 0, 0, 0], ["Ge", "4b", 0, 0, 0.5], ["As", "8d", 0.3276, 0.25, 0.125]], "relaxed_in": "r²SCAN+rVV10", "starting_structure": "a calculated one from the Alexandria database"}, "values": {"sites": {"Sr": {"Vzz_1e21_V_per_m2": 5.14, "asymmetry": 0.0, "isotope": "87Sr", "quadrupole_coupling_size_MHz": 37.9, "highest_NQR_line_MHz": 6.32}, "Ge": {"Vzz_1e21_V_per_m2": 5.92, "asymmetry": 0.0, "isotope": "73Ge", "quadrupole_coupling_size_MHz": 28.0, "highest_NQR_line_MHz": 4.67}, "As": {"Vzz_1e21_V_per_m2": 17.2, "asymmetry": 0.97, "isotope": "75As", "quadrupole_coupling_size_MHz": 129, "highest_NQR_line_MHz": 74.0}}}, "ground_state": {"method": "r²SCAN+rVV10", "program": "dft", "energy_above_hull_meV_per_atom": 75, "magnetic_order": "none"}, "notes_on_the_results": {"notes": ["By Löwdin's projections, As's p orbital along the axis of Vzz holds 1.00 electrons, and the two across it 1.38 each on average. These counts move charge from anions to cations, so they compare only between sites with like neighbours, and to about 0.03 electron. In our tests such counts followed large changes of a gradient, but not always those of about 10%.", "Where the asymmetry is near 1, Vzz's sign and axis say little.", "The remaining notes are on the crystal's structure and ground state.", "In r²SCAN+rVV10, a gap as narrow as this crystal's is often half the real one, or less."]}, "run_times": {"this_property": ["r²SCAN+rVV10 single point with electric field gradients (8 atoms, 192 k-points): 33 s on 4 vCPUs (Intel Xeon).", "r²SCAN+rVV10 single point (8 atoms, 192 k-points): 42 s on 4 vCPUs (Intel Xeon).", "Together these used 5.0 vCPU-minutes."]}}